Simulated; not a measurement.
{"formula": "FeV3O8", "space_group": "Cm", "property": "lattice thermal conductivity", "of": {"temperature_K": 300}, "method": {"name": "the phonons' Boltzmann equation with three-phonon, four-phonon and isotope scattering but none by spins, and wave-like tunnelling between branches, on forces from r²SCAN+U", "program": "The DFT code, phono3py 4.13 and FourPhonon 1.3, with our own scripts for the force constants", "known_error": "Our test against measurement left out runs that failed such a check."}, "notes": ["The crystal is taken as perfectly ordered, and any mixing of its elements on one kind of site, as in a solid solution, would usually lower the conductivity, and greatly if their masses differ widely.", "An element's sites are numbered in the order in which the structure lists them.", "Wavevectors q are in the reciprocal axes of the conventional cell.", "The remaining notes are on the crystal's structure and ground state.", "In our tests on oxides, the gap in r²SCAN with a U missed measured ones by 0.5 eV on average, and was about as often too wide as too narrow.", "r²SCAN+U can choose the wrong magnetic order, or give one to a crystal that really has none."], "caution": "Some of these results are doubtful; see the notes after them.", "values": {"conductivity_W_per_m_K": null}, "structure": {"cell": {"a": 11.943, "b": 3.742, "c": 6.453, "beta": 106.49}, "sites": [["Fe", "2a", 0, 0, 0], ["V", "2a", 0.1088, 0, 0.5807], ["V", "2a", 0.303, 0, 0.0138], ["V", "2a", 0.4109, 0, 0.5895], ["O", "2a", 0.0773, 0, 0.3173], ["O", "2a", 0.1552, 0, 0.9489], ["O", "2a", 0.2607, 0, 0.6668], ["O", "2a", 0.3491, 0, 0.3227], ["O", "2a", 0.4611, 0, 0.9414], ["O", "2a", 0.5773, 0, 0.6117], ["O", "2a", 0.8397, 0, 0.0186], ["O", "2a", 0.9522, 0, 0.6481]], "relaxed_in": "r²SCAN+U (U = 2.5 eV on Fe and 1 eV on V)", "starting_structure": "a calculated one from the Alexandria database"}, "ground_state": {"method": "r²SCAN+U", "program": "dft", "energy_above_hull_meV_per_atom": 25, "magnetic_order": "antiferromagnetic"}, "notes_on_the_results": {"notes": ["The conductivity isn't settled, since the fitted force constants miss the cubic forces by 25.7%, where the limit is 25%. That is a failure of the fit, which in a magnet or a metal can come of the electrons changing their state as the atoms move.", "The solution itself came to 6.70 W/(m K), as a mean over directions. That and the figures below may be far off, and count as no values. The force constants were fitted to the forces in 70 randomly displaced supercells, with Born charges found by perturbation theory with PBEsol+U, on the crystal as relaxed in that, with a U of 3.5 eV on Fe and 2.4 eV on V.", "By direction, the solution came to 5.77 W/(m K) along a, 9.08 along b and 5.26 along c.", "The forces are those of the antiferromagnetic state that was calculated, at 0 K. Its spins or orbitals then have less symmetry than the crystal, so the fit averages the force constants over their domains, and misses the harmonic forces by 2.4%. Heat that the spins carry is left out, and so is their scattering of phonons. That scattering would lower the lattice's part, above all where the spins are disordered. In our test at 300 K, MnF₂, MnO and MnTe, and NiO and Fe₂O₃ with a U, came out at 0.7 to 1.4 times their measured conductivities, but Cr₂O₃ at 3.4 times.", "The heat capacity is 2.65 MJ/(m³ K). In displacements as large as classical thermal motion's, the cubic forces are 17% of the harmonic ones. The strongest bonds set that figure, which says little of a loosely held atom. Over all the modes, most of which carry little heat, the phonons' widths are on average 2.3% of their frequencies. Four-phonon collisions make 4% of the scattering of those that carry the heat.", "Half of the heat is carried by phonons below 69 cm⁻¹, and nine tenths below 227, in a spectrum that reaches 981 and whose widest gap runs from 716 to 781. Half is carried by free paths of over 40 nm, in modes that hold 0.61% of the heat capacity. Half is carried by phonons that are faster than 3.6 km/s, and half by those that live longer than 8.6 ps. These medians follow whichever modes still carry the heat, so more scattering can raise them.", "By frequency, in steps of 50 cm⁻¹ from zero, the shares of the heat are 33, 37, 12, 6, 3, 2 and 2%, with 4% above 350. By branch, counted from the lowest at each wavevector, the first 6 carry 39, 27, 15, 2, 2 and 2%, and the other 30 together 13%.", "These are the 8 modes with the largest shares of the heat on this mesh of 910 wavevectors, each with its number of equivalent wavevectors, its frequency, speed and lifetime, and their joint share: branch 1 at q = (0, 1/13, 0), ×2, 23 cm⁻¹, 3.4 km/s, 170 ps, 4.2%; branch 2 at q = (0, 1/13, 0), ×2, 26 cm⁻¹, 4.0 km/s, 110 ps, 3.6%; branch 1 at q = (1/5, 0, 0), ×2, 20 cm⁻¹, 3.5 km/s, 180 ps, 3.3%; branch 1 at q = (1/5, 0, −1/7), ×2, 30 cm⁻¹, 3.6 km/s, 110 ps, 2.9%; branch 2 at q = (0, 0, 1/7), ×2, 27 cm⁻¹, 3.4 km/s, 100 ps, 2.5%; branch 1 at q = (0, 0, 1/7), ×2, 26 cm⁻¹, 3.4 km/s, 89 ps, 2.2%; branch 1 at q = (0, 1/13, 1/7), ×4, 37 cm⁻¹, 3.7 km/s, 46 ps, 2.2%; branch 3 at q = (1/5, 0, 0), ×2, 46 cm⁻¹, 7.7 km/s, 21 ps, 2.0%. The modes nearest Γ also stand for the longer waves that the mesh misses, so their shares, and those of the lowest frequencies, depend on the mesh.", "It would be 4% higher without four-phonon scattering, the same with one isotope of each element, and 1% lower by relaxation times, which treat every collision as resisting the flow. Tunnelling between modes gives 7% of it, or 0.50 W/(m K), which is left out of the shares of the heat above. Our own correction for the longest sound waves, which phono3py's mesh samples poorly, gives 14% of the conductivity. In grains of 100 nm, whose walls scatter every phonon, it is 4.39 W/(m K), or 66% as much. That includes 0.50 W/(m K) of tunnelling, which was calculated again with the walls' scattering added to the modes' widths. Of the heat in those grains, tunnelling aside, half is carried below 94 cm⁻¹ and nine tenths below 303, and the lowest three branches carry 69%. With tunnelling, the conductivity within such a grain is 3.70 W/(m K) along a, 6.24 along b and 3.22 along c. Tunnelling isn't calculated again for the mean values without four-phonon scattering and with one isotope of each element, but is held at 0.50 W/(m K).", "By the fitted force constants, the lowest optical mode at Γ is 123 cm⁻¹, moving the atoms mostly along b, with 76% of its kinetic energy on V (64% on V1 and 12% on V2), 13% on O and 11% on Fe; and the lowest mode of the waves that double the cell, at q = (0, 0, 1/2), is 69 cm⁻¹, moving the atoms mostly along b, with 52% of its kinetic energy on V (27% on V1 and 13% on V3), 34% on O and 14% on Fe. A mode can be low because its atoms are heavy, so these shares needn't show which atom is held most loosely.", "A separate calculation of its harmonic spectrum, by frozen waves, found no imaginary mode at its own wavevectors.", "The remaining notes are on the crystal's structure and ground state.", "Another structure of this formula, one from Alexandria in space group P-1, lies 6 meV per atom below the crystal.", "In its magnetic order, a distortion shifts atoms by up to 0.01 Å, which is averaged out in the structure that is given."]}, "run_times": {"this_property": ["Drawing of randomly displaced supercells: 3 s on 4 vCPUs (AMD EPYC).", "r²SCAN+U single point, 74 runs (spin-polarised): from 43 s (72 atoms, 2×2×2 k-mesh) to 7.6 min (120 atoms, 9 k-points) on 16 vCPUs, summing to 2.5 h.", "PBEsol+U single point, 4 runs (24 atoms, spin-polarised): from 17 s (3×3×3 k-mesh, light settings) to 28 s (36 k-points) on 4 vCPUs (AMD EPYC), summing to 88 s.", "PBEsol+U single point, 2 runs (24 atoms, spin-polarised): 38 s (150 k-points) and 43 s (192 k-points) on 16 vCPUs (AMD EPYC).", "PBEsol+U search for the lowest filling of the orbitals, 2 runs (24 atoms, 8 k-points, spin-polarised, light settings): 13 to 33 s each on 4 vCPUs (AMD EPYC).", "PBEsol+U relaxation (24 atoms, 64 k-points, spin-polarised, 7 steps): 40 s on 16 vCPUs (AMD EPYC).", "PBEsol+U single point with band energies, 3 runs (24 atoms, 150 k-points, spin-polarised): from 35 s (bands at 15 k-points) to 88 s (bands at 279 k-points) on 16 vCPUs (AMD EPYC), summing to 2.8 min.", "PBEsol+U DFPT permittivity and Born charges with their ground state (24 atoms, 100 k-points, further k-points of its own for the field's response, spin-polarised): 2.0 min on 16 vCPUs (AMD EPYC).", "phono3py and FourPhonon, phonon Boltzmann transport with three-phonon scattering and randomly sampled four-phonon processes, after a fit of force constants to given forces (12 atoms, 910 three-phonon q-points): 7.5 min on 16 vCPUs (AMD EPYC).", "Together these used 44 vCPU-hours."]}}